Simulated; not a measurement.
{"formula": "Cs2NaMoBr6", "space_group": "Fm-3m", "property": "magnetic ground state among collinear orders", "method": {"name": "r²SCAN+U+rVV10 (U = 2.7 eV on Mo)", "program": "dft", "known_error": "On oxides and halides with a U in our tests, it told rightly whether a magnet has a net moment or is an antiferromagnet in 158 of 184, missed measured ordered moments by 0.3 μB on average, and gave an order to 10 of 11 that really have none. Its competing phases and elements may have used any of our builds. Put on one zero, their energies agreed within 0.13 meV per atom in nine of ten, but about one magnetic run in fifty ended in another state."}, "notes": ["The moments are spins alone, and a site's is that within a sphere whose radius is about 0.4 of its atom's shortest bond. That holds only a third to three quarters of a 4d or 5d ion's spin."], "caution": "Some of these results are doubtful; see the notes after them.", "structure": {"cell": {"a": 10.935}, "sites": [["Cs", "8c", 0.25, 0.25, 0.25], ["Na", "4a", 0, 0, 0], ["Mo", "4b", 0.5, 0.5, 0.5], ["Br", "24e", 0.2607, 0, 0]], "relaxed_in": "r²SCAN+U+rVV10 (U = 2.7 eV on Mo)", "starting_structure": "a calculated one from the Materials Project"}, "values": {"magnetic_order": "antiferromagnetic", "kind_of_order_is_decided_in_this_method": true, "net_moment_μB_per_formula_unit": 0.0, "site_moments_μB": {"Mo": [2.31, -2.31]}, "list_of_orders": [{"order": "the ground state's order (spins opposed in 2/3 of the Mo–Mo pairs at 7.73 Å)", "energy_meV_per_magnetic_atom": -2.6}, {"order": "spins opposed in half of the Mo–Mo pairs at 7.73 Å", "energy_meV_per_magnetic_atom": -2.0}, {"order": "parallel spins", "energy_meV_per_magnetic_atom": 0}, {"order": "no moments", "energy_meV_per_magnetic_atom": 3347}]}, "ground_state": {"method": "r²SCAN+U+rVV10", "program": "dft", "energy_above_hull_meV_per_atom": 0}, "notes_on_the_results": {"notes": ["By their coarse meshes of k-points, the list's energies can be several meV off.", "Spins are opposed in 2/3 of the Mo–Mo pairs at 7.73 Å and in none at 10.94 Å. The spins form alternating (100) layers, 5.5 Å apart. With its spins parallel, the net moment is 3.00 μB per formula unit, which counts the spin outside the spheres too.", "This is the lowest state found from four collinear starts. The list's distances and energies, per Mo, are from rougher runs with fewer k-points, on the structure relaxed from parallel spins. With the full k-points, and relaxed only where that promised a gain, this state lies 2.6 meV per Mo below parallel spins. Relaxing this order promised next to no gain, so its structure is the one to which the parallel start relaxed. In the list, the state at +3347 is a metal.", "The gap in r²SCAN+U+rVV10 may be too narrow, but a U on Mo or W can also open a gap in a crystal that is really a metal."]}}